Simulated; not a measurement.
{"material": "amorphous Y₀.₆Lu₀.₄O₁.₅ on GaP", "family": "amorphous insulators on silicon, germanium and other cubic channels", "design": {"channel": "GaP", "host": "Y", "guest": "Lu", "share": 0.4, "nitrogen": 0}, "what": "one cell of amorphous Y₀.₆Lu₀.₄O₁.₅", "formula": "Lu16Y24O60", "method": "Quenched from the melt with the learned potential PET-MAD, which also gave the vibrations, and relaxed with its cell in r²SCAN (our DFT code). The gap with vibrations is from one snapshot, so its difference from the gap at rest is noisy. A gap is at Γ. It passes over one filled level for every 20 anions, and up to as many empty ones that are spread over fewer than ten atoms. The optical permittivity is from r²SCAN in VASP.", "check_against_measurements": {"summary": "This method failed its check, against internal photoemission from one group on 12 channels and photoemission from seven groups on silicon. Between channels, a change in the insulator's conduction edge over the channel's valence edge was 0.68 eV off (root mean square), where 0.5 was allowed and predicting no change gives 0.70. A change of insulator was 0.69 eV off for electrons, against 0.64, and 0.87 for holes, against 0.92. Without silica, both were about twice as far off as predicting no change. Against internal photoemission, the conduction edges of insulators other than silica lay 0.5 eV too low on silicon, on average, and 0.5 eV too high on germanium. Barriers for holes were 0.7 eV too high on average, and Al₂O₃'s and HfO₂'s on silicon 0.9 to 2.3 eV too high. Nine of the alloy channels weren't compared, SiGe among them. The channel's gap, which the barrier for electrons subtracts, is unchecked, as are the density, the permittivity and the bonds.", "properties": {}}, "caveats": ["By our own rule, a cell is partly crystallised if its cations' strongest Bragg peak is over half a perfect crystal's. Glassy ones have 0.15 to 0.4 of it, and some lie between.", "The hybrid's gaps of these glasses can miss those of real films by about 2 eV either way. Silica's is 9.9 eV against a measured 8.9 (Afanas'ev and Stesmans, 2000)."], "quench_ps": 14.1, "partly_crystallised": false, "density_g_cm3": 6.702, "optical_permittivity_zz": 3.754, "gap_ev": {"r2scan": 3.94, "hse06": 4.976, "dielectric_dependent_pbe0": 5.856, "dielectric_dependent_pbe0_with_vibrations": 5.711}, "cations": {"Lu": {"anions_around": 5.812, "median_bond_angstrom": 2.23}, "Y": {"anions_around": 6.25, "median_bond_angstrom": 2.287}}, "largest_force_left_ev_angstrom": 0.059, "structure_from_learned_potential": {"lattice_angstrom": [[11.343, 0.0, 0.0], [0.0, 11.343, 0.0], [0.0, 0.0, 11.343]], "sites_fractional": [["O", 0.1519, 0.7674, 0.3171], ["Lu", 0.3597, 0.7159, 0.5309], ["Y", 0.1622, 0.2285, 0.4202], ["O", 0.5516, 0.4029, 0.4817], ["Lu", 0.1223, 0.9195, 0.4287], ["O", 0.0849, 0.2095, 0.2243], ["Y", 0.6372, 0.7258, 0.0503], ["Lu", 0.7128, 0.2713, 0.1], ["O", 0.2678, 0.6517, 0.6847], ["Y", 0.7536, 0.5552, 0.2533], ["Y", 0.0915, 0.5821, 0.3545], ["O", 0.6196, 0.2306, 0.7485], ["O", 0.6831, 0.6465, 0.4151], ["O", 0.8441, 0.3051, 0.9526], ["O", 0.5094, 0.0583, 0.2946], ["Y", 0.6116, 0.2119, 0.3761], ["O", 0.1446, 0.1385, 0.8582], ["O", 0.7452, 0.1731, 0.5142], ["Y", 0.8751, 0.0224, 0.5518], ["O", 0.9117, 0.6599, 0.3332], ["O", 0.7777, 0.6779, 0.6652], ["Lu", 0.9095, 0.2945, 0.5581], ["O", 0.2584, 0.0004, 0.3181], ["O", 0.4708, 0.0523, 0.0379], ["O", 0.3189, 0.4924, 0.2021], ["O", 0.3179, 0.4263, 0.7279], ["O", 0.5199, 0.694, 0.6307], ["O", 0.7433, 0.1399, 0.2363], ["O", 0.306, 0.2661, 0.295], ["Y", 0.3845, 0.0061, 0.4559], ["Y", 0.9958, 0.2559, 0.8393], ["Y", 0.1831, 0.3554, 0.1546], ["O", 0.3051, 0.7378, 0.0425], ["O", 0.001, 0.8745, 0.5711], ["O", 0.7552, 0.9629, 0.7098], ["O", 0.2979, 0.3411, 0.5179], ["Y", 0.2654, 0.3275, 0.8806], ["O", 0.693, 0.1002, 0.992], ["Lu", 0.9346, 0.1042, 0.2444], ["Y", 0.3902, 0.4237, 0.3671], ["O", 0.2405, 0.9021, 0.8279], ["O", 0.4949, 0.1451, 0.5306], ["O", 0.9804, 0.1514, 0.4463], ["Y", 0.1242, 0.7845, 0.7069], ["Lu", 0.9114, 0.7252, 0.9237], ["O", 0.4372, 0.8223, 0.39], ["Y", 0.7057, 0.3883, 0.8232], ["Y", 0.8264, 0.0007, 0.8856], ["Lu", 0.6227, 0.0036, 0.1465], ["O", 0.7277, 0.8441, 0.2026], ["Y", 0.8672, 0.7419, 0.5047], ["Y", 0.3143, 0.8222, 0.2161], ["O", 0.7927, 0.4277, 0.6351], ["Lu", 0.6377, 0.8092, 0.7482], ["O", 0.3352, 0.2742, 0.05], ["O", 0.0389, 0.3802, 0.6979], ["Y", 0.1777, 0.6124, 0.0112], ["Y", 0.1063, 0.9533, 0.977], ["O", 0.9406, 0.0072, 0.0715], ["O", 0.5065, 0.8431, 0.1317], ["O", 0.3761, 0.1943, 0.7839], ["O", 0.262, 0.9636, 0.0859], ["Y", 0.4012, 0.8836, 0.9512], ["Lu", 0.6279, 0.0842, 0.647], ["O", 0.0734, 0.5238, 0.162], ["O", 0.9076, 0.1608, 0.7011], ["Lu", 0.6442, 0.5484, 0.5782], ["O", 0.5227, 0.7334, 0.8863], ["Y", 0.4156, 0.5895, 0.7928], ["Lu", 0.1895, 0.4774, 0.5986], ["Y", 0.9308, 0.546, 0.7116], ["Lu", 0.924, 0.464, 0.041], ["Lu", 0.6224, 0.8143, 0.359], ["Lu", 0.5265, 0.1601, 0.9008], ["O", 0.0337, 0.6302, 0.5688], ["O", 0.584, 0.3353, 0.9699], ["O", 0.2761, 0.5698, 0.4468], ["O", 0.8373, 0.5368, 0.882], ["Lu", 0.4634, 0.4372, 0.0895], ["O", 0.7473, 0.8271, 0.9158], ["O", 0.5929, 0.5689, 0.1454], ["Y", 0.9285, 0.8047, 0.1988], ["O", 0.5579, 0.4727, 0.7325], ["O", 0.0623, 0.4005, 0.4517], ["O", 0.8266, 0.3958, 0.1842], ["O", 0.2599, 0.8675, 0.5631], ["Lu", 0.258, 0.0615, 0.7278], ["O", 0.2212, 0.0909, 0.5468], ["O", 0.982, 0.8837, 0.8384], ["O", 0.9577, 0.9404, 0.3327], ["O", 0.0467, 0.7714, 0.0493], ["Y", 0.4529, 0.3177, 0.6387], ["O", 0.3382, 0.5019, 0.9504], ["O", 0.8334, 0.6467, 0.0938], ["Y", 0.3472, 0.1164, 0.1744], ["O", 0.0602, 0.6397, 0.8386], ["O", 0.519, 0.9768, 0.7784], ["O", 0.5606, 0.3265, 0.2242], ["O", 0.7345, 0.8922, 0.4804], ["O", 0.0944, 0.3833, 0.9695]]}, "structure_after_r2scan": {"lattice_angstrom": [[11.259, 0.019, -0.167], [0.019, 11.445, -0.127], [-0.167, -0.127, 11.335]], "sites_fractional": [["O", 0.1345, 0.7665, 0.3209], ["Lu", 0.353, 0.7216, 0.5367], ["Y", 0.1679, 0.2287, 0.4232], ["O", 0.5557, 0.4007, 0.482], ["Lu", 0.1153, 0.9482, 0.4375], ["O", 0.08, 0.2257, 0.2354], ["Y", 0.6447, 0.7315, 0.0492], ["Lu", 0.7167, 0.2791, 0.1025], ["O", 0.265, 0.649, 0.6869], ["Y", 0.748, 0.5514, 0.2545], ["Y", 0.0891, 0.579, 0.3588], ["O", 0.6135, 0.2245, 0.763], ["O", 0.6777, 0.6429, 0.4157], ["O", 0.8416, 0.3145, 0.9586], ["O", 0.5177, 0.0643, 0.2901], ["Y", 0.6211, 0.2195, 0.3759], ["O", 0.1601, 0.1304, 0.8512], ["O", 0.7521, 0.1703, 0.5175], ["Y", 0.8652, 0.0139, 0.5622], ["O", 0.9075, 0.6484, 0.34], ["O", 0.7721, 0.6762, 0.6711], ["Lu", 0.9214, 0.2799, 0.577], ["O", 0.2642, 0.0015, 0.3244], ["O", 0.4694, 0.0437, 0.03], ["O", 0.3209, 0.4893, 0.2035], ["O", 0.3172, 0.4231, 0.7296], ["O", 0.5146, 0.6797, 0.6311], ["O", 0.7518, 0.1451, 0.2319], ["O", 0.3097, 0.2655, 0.2913], ["Y", 0.4005, 0.0064, 0.4651], ["Y", 0.9955, 0.2306, 0.8697], ["Y", 0.1894, 0.354, 0.1525], ["O", 0.3016, 0.7332, 0.0624], ["O", 0.9908, 0.8681, 0.5571], ["O", 0.7338, 0.9575, 0.7047], ["O", 0.3, 0.3468, 0.5145], ["Y", 0.2566, 0.3206, 0.8704], ["O", 0.6877, 0.1075, 0.9926], ["Lu", 0.9407, 0.1121, 0.2037], ["Y", 0.3933, 0.4248, 0.3695], ["O", 0.2433, 0.8901, 0.8327], ["O", 0.5012, 0.1637, 0.5159], ["O", 0.0055, 0.1257, 0.4843], ["Y", 0.1163, 0.7804, 0.7018], ["Lu", 0.9071, 0.7307, 0.9211], ["O", 0.4336, 0.8195, 0.3931], ["Y", 0.7103, 0.3839, 0.8227], ["Y", 0.8174, 0.0089, 0.8747], ["Lu", 0.6288, 0.0059, 0.1458], ["O", 0.7385, 0.8491, 0.198], ["Y", 0.8583, 0.7307, 0.5097], ["Y", 0.297, 0.8249, 0.2325], ["O", 0.7957, 0.4197, 0.6379], ["Lu", 0.6306, 0.8012, 0.7364], ["O", 0.3482, 0.2694, 0.0401], ["O", 0.0422, 0.3657, 0.7174], ["Y", 0.1783, 0.609, 0.0126], ["Y", 0.1086, 0.9594, 0.9607], ["O", 0.9584, 0.0796, 0.012], ["O", 0.5126, 0.8428, 0.1451], ["O", 0.3815, 0.193, 0.7811], ["O", 0.2559, 0.9624, 0.0915], ["Y", 0.3914, 0.87, 0.9734], ["Lu", 0.6189, 0.0908, 0.6431], ["O", 0.0773, 0.5287, 0.1634], ["O", 0.8916, 0.1481, 0.7267], ["Lu", 0.6438, 0.5418, 0.5799], ["O", 0.5179, 0.7408, 0.8837], ["Y", 0.4154, 0.5855, 0.7936], ["Lu", 0.1885, 0.4765, 0.6008], ["Y", 0.9362, 0.5337, 0.7204], ["Lu", 0.9239, 0.47, 0.0425], ["Lu", 0.6173, 0.8073, 0.3439], ["Lu", 0.5127, 0.1854, 0.9225], ["O", 0.0293, 0.624, 0.5789], ["O", 0.5879, 0.352, 0.9746], ["O", 0.2728, 0.5712, 0.4494], ["O", 0.8341, 0.5408, 0.8818], ["Lu", 0.4657, 0.4476, 0.0909], ["O", 0.7427, 0.8336, 0.9127], ["O", 0.5902, 0.5823, 0.1447], ["Y", 0.9424, 0.7901, 0.2123], ["O", 0.5588, 0.4685, 0.7324], ["O", 0.0573, 0.3904, 0.4668], ["O", 0.8343, 0.401, 0.1861], ["O", 0.241, 0.8668, 0.5704], ["Lu", 0.2862, 0.0383, 0.7208], ["O", 0.2435, 0.0929, 0.5469], ["O", 0.9752, 0.8824, 0.8279], ["O", 0.9828, 0.9612, 0.2882], ["O", 0.037, 0.7902, 0.049], ["Y", 0.4525, 0.3169, 0.6396], ["O", 0.3346, 0.5032, 0.9506], ["O", 0.8338, 0.6463, 0.0957], ["Y", 0.352, 0.1109, 0.1773], ["O", 0.0598, 0.6393, 0.8456], ["O", 0.475, 0.9649, 0.6673], ["O", 0.572, 0.3419, 0.2265], ["O", 0.7381, 0.884, 0.4673], ["O", 0.0948, 0.3768, 0.9759]]}, "run_times": ["r²SCAN and HSE06 on the channel's crystal in our DFT code (8 atoms): 15 s on 16 vCPUs (AMD EPYC).", "melt, quench and vibrations of the glass with PET-MAD, 6 runs (100 atoms): 1,882 to 2,860 s each on 4 vCPUs (AMD EPYC).", "r²SCAN relaxation of the glass in our DFT code, 6 runs (100 atoms): 301 to 1,227 s each on 16 vCPUs (AMD EPYC, Intel Xeon).", "levels of the glass in our DFT code, once with HSE06 and twice with dielectric-dependent PBE0, 6 runs (100 atoms): 494 to 802 s each on 16 vCPUs (AMD EPYC, Intel Xeon).", "melt and quench of the insulator on the channel with PET-MAD, 10 runs (215 atoms): 1,007 to 3,226 s each on 16 vCPUs (AMD EPYC).", "r²SCAN relaxation of the stack in our DFT code, 10 runs (215 atoms): 233 to 725 s each on 16 vCPUs (AMD EPYC, Intel Xeon)."]}